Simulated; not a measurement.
{"formula": "DyRu2Ge2", "space_group": "I4/mmm", "property": "Raman spectrum", "method": {"name": "harmonic modes at Γ, from force constants by perturbation theory in r²SCAN", "program": "Our DFT code, with our own scripts for the modes and their symmetries", "known_error": "In our tests on 8 metals, half of 23 measured Raman lines were met within 2.1%, but three were 13 to 15% off."}, "notes": ["Only a few kinds of bond are examined in naming a mode's motion, so it may also stretch others.", "The lines' areas aren't calculated.", "The k-points can move a metal's low modes far: in our tests a denser mesh raised one by half in one metal, and made a large imaginary one real in another.", "Our tests of these vibrations against measurement had no crystal with a partly filled 4f shell in the core.", "The remaining notes are on the crystal's structure and ground state.", "Dy is calculated as trivalent, with its 4f electrons held in the core, so their moment and levels are left out. Its PAW file is pslibrary's, regenerated with an added f projector that was set by agreement with VASP."], "caution": "Some of these results are doubtful; see the notes after them.", "values": {"lines_allowed_by_symmetry": 4, "strongest_line_cm-1": null, "strongest_line_percent_of_area": null, "strongest_line_efficiency_1e-9_per_cm_per_sr": null, "total_efficiency_1e-9_per_cm_per_sr": null, "lines": [{"frequency_cm-1": 142, "symmetry": "Eg", "kinetic_energy_and_motion": "Ge 54%, Ru 46%"}, {"frequency_cm-1": 167, "symmetry": "B1g", "kinetic_energy_and_motion": "Ru 100%"}, {"frequency_cm-1": 255, "symmetry": "A1g", "kinetic_energy_and_motion": "Ge 100%; stretches Ge–Ge"}, {"frequency_cm-1": 295, "symmetry": "Eg", "kinetic_energy_and_motion": "Ru 54%, Ge 46%; stretches Ru–Ge"}], "optical_modes_by_where_symmetry_allows_them": {"Raman": "A1g + B1g + 2Eg", "infrared": "2A2u + 2Eu"}}, "structure": {"cell": {"a": 4.236, "c": 9.78}, "sites": [["Dy", "2a", 0, 0, 0], ["Ru", "4d", 0, 0.5, 0.25], ["Ge", "4e", 0, 0, 0.3692]], "relaxed_in": "r²SCAN", "starting_structure": "a calculated one from the Materials Project"}, "ground_state": {"method": "r²SCAN", "program": "our DFT code", "energy_above_hull_meV_per_atom": 0, "magnetic_order_without_4f_moments": "none"}, "notes_on_the_results": {"notes": ["In r²SCAN the crystal has no gap, so any laser would be in resonance.", "A separate calculation of its harmonic spectrum, by frozen waves, found no imaginary mode at its own wavevectors."]}, "run_times": {"this_property": ["Our DFT code, r²SCAN DFPT Γ-point phonons with their ground state (5 atoms, 972 k-points): 2.5 min on 16 vCPUs (Intel Xeon)."]}}